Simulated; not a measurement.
{"formula": "LiYNpS4", "space_group": "Imma", "property": "band gap", "method": {"name": "HSE06, without phonons or spin–orbit coupling", "program": "dft", "known_error": "We have no test on such magnets, and in our tests on four magnetic dioxides of actinides HSE06 missed the measured gap by 0.3 eV on average."}, "notes": ["Whether the gap is direct is judged in the zone of the magnetic cell, which is twice as large as the crystal's primitive cell and folds its bands.", "Spin–orbit coupling, which is left out, splits a partly filled f shell, and may change this gap markedly.", "The remaining notes are on the crystal's structure and ground state.", "A partly filled 5f shell has several states in r²SCAN, and a calculation can end in one that is up to 0.1 eV per atom above the lowest, with another gap and another ranking of the magnetic orders.", "The ground state's moments on neptunium are the spins alone, without the orbital moments that spin–orbit coupling brings. The real moments on neptunium, and their order, may be quite different, or they may vanish.", "r²SCAN puts the filled 5f levels of neptunium too high and the empty ones too low, so the real gap may be much wider than r²SCAN's.", "r²SCAN+rVV10 can choose the wrong magnetic order, or give one to a crystal that really has none."], "structure": {"cell": {"a": 7.825, "b": 8.01, "c": 11.103}, "sites": [["Li", "4e", 0, 0.25, 0.6337], ["Y", "4c", 0.25, 0.25, 0.25], ["Np", "4a", 0, 0, 0], ["S", "8h", 0, 0.013, 0.2411], ["S", "8i", 0.2342, 0.25, 0.0036]], "relaxed_in": "r²SCAN+rVV10", "starting_structure": "a calculated one from the Alexandria database"}, "values": {"band_gap_eV": 2.6, "gap_type": "indirect", "least_direct_gap_eV": 2.73, "band_gap_with_spin_orbit_eV": null}, "ground_state": {"method": "r²SCAN+rVV10", "program": "dft", "energy_above_hull_meV_per_atom": 47, "band_gap_eV": 1.19, "band_gap_with_spin_orbit_eV": 1.07, "magnetic_order": "antiferromagnetic"}, "notes_on_the_results": {"notes": ["HSE06 with spin–orbit coupling isn't set up here for magnets. The change that the coupling makes in r²SCAN+rVV10 would leave a gap of 2.48 eV, but what it does to this partly filled shell there needn't hold in HSE06."]}, "run_times": {"this_property": ["HSE06 single point with band energies, 3 runs (28 atoms, 15 k-points, spin-polarised): from 9.5 min to 17 min (both of those: bands at 5 k-points) on 32 vCPUs (Intel Xeon), summing to 37 min.", "PBEsol+U single point, with its SCF unconverged (28 atoms, 4 k-points, spin-polarised): 2.0 min on 4 vCPUs (Intel Xeon).", "PBEsol+U single point, 2 runs (28 atoms, 4 k-points, spin-polarised): 19 s to 2.4 min each on 4 vCPUs (Intel Xeon).", "PBEsol+U search for the lowest filling of the orbitals (28 atoms, 4 k-points, spin-polarised, light settings): 4.9 min on 4 vCPUs (Intel Xeon).", "Together these used 20 vCPU-hours."]}}